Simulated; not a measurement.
{"formula": "LaRh2Bi3", "space_group": "Pmc2_1", "property": "plasma frequency and Fermi velocity", "method": {"name": "r²SCAN", "program": "The DFT code and BoltzTraP2 26.3.1", "known_error": "In our tests on 28 metals, its plasma frequencies missed the measured ones by 13% in the median and were mostly too high, most of all in the magnets Fe and FeSn, at 1.7 and 2.6 times the measured."}, "notes": ["BoltzTraP2 interpolated the bands from 2196 irreducible k-points. The sums over the Fermi surface are at 300 K, without spin–orbit coupling. The plasma frequency is Drude's, unscreened. All electrons are taken to have one mean free path λ, which isn't calculated. Correlations that make electrons heavier are left out."], "structure": {"cell": {"a": 4.646, "b": 8.437, "c": 7.447}, "sites": [["La", "2a", 0, 0.0713, 0], ["Rh", "2a", 0, 0.3296, 0.2322], ["Rh", "2b", 0.5, 0.158, 0.717], ["Bi", "2a", 0, 0.3418, 0.6268], ["Bi", "2b", 0.5, 0.1641, 0.3339], ["Bi", "2b", 0.5, 0.3874, 0.9821]], "relaxed_in": "r²SCAN", "starting_structure": "a calculated one from the Alexandria database"}, "values": {"plasma_frequency_eV": 2.85, "rms_fermi_velocity_1e5_m_per_s": 3.4, "resistivity_times_mean_free_path_1e-16_ohm_m2": 22.3, "lowest_plasma_frequency_eV": 2.55, "highest_plasma_frequency_eV": 3.1, "resistivity_times_mean_free_path_along_best_axis_1e-16_ohm_m2": 19.0, "resistivity_times_mean_free_path_along_worst_axis_1e-16_ohm_m2": 28.4}, "ground_state": {"method": "r²SCAN", "program": "dft", "energy_above_hull_meV_per_atom": 101, "magnetic_order": "none"}, "notes_on_the_results": {"notes": ["The plasma frequency is 3.10 eV along a, 2.87 along c and 2.55 along b, with a root mean square of 2.85. On their own k-mesh, these sums have 0.65 states per eV and atom at the Fermi level.", "The resistivity times λ is 19.0 × 10⁻¹⁶ Ω m² along a, 21.4 along c and 28.4 along b, with a harmonic mean of 22.3."]}, "run_times": {"this_property": ["r²SCAN single point with band energies, 10 runs (12 atoms, 168 k-points): from 18 s (bands at 60 k-points) to 2.0 min (bands at 1,098 k-points) on 16 vCPUs (AMD EPYC), summing to 9.6 min.", "BoltzTraP2, band interpolation and Boltzmann transport, 5 runs (12 atoms, 6 bands): from 2 s (60 irreducible k-points) to 35 s (2,196 irreducible k-points) on 4 vCPUs (AMD EPYC), summing to 47 s.", "Together these used 2.6 vCPU-hours."]}}